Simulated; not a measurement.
{"formula": "GdCuOSe", "space_group": "P4/nmm", "property": "magnetic ordering temperature, exchange couplings and magnons", "method": {"name": "r²SCAN fit to collinear orders' energies, with a classical Monte Carlo", "program": "The DFT code and UppASD 6.0.2", "known_error": "Our tests had too few crystals with such spins to give its error."}, "notes": ["The couplings are from the energies of collinear orders, with the relaxed crystal held. 14 runs were made, in cells of up to 32 atoms. The k-meshes have 16 to 64 points.", "The magnons are from linear spin-wave theory without anisotropy.", "The Curie–Weiss temperature is much rougher than an ordering temperature, and can have the wrong sign where couplings compete.", "A coupling's neighbours are the number of such pairs that an atom of its first site has, on average.", "With the same couplings, quantum spins S would have mean-field and Curie–Weiss temperatures (S + 1)/S times as large as these classical ones.", "The model leaves out the spins' dipolar energy, which matters where they order at a few kelvin.", "The remaining notes are on the crystal's structure and ground state.", "The gap in r²SCAN is typically 20 to 30% too narrow, by our tests.", "r²SCAN can choose the wrong magnetic order, or give one to a crystal that really has none."], "caution": "Some of these results are doubtful; see the notes after them.", "values": {"neel_temperature_K": 2.0, "mean_field_temperature_K": 9.7, "curie_weiss_temperature_K": -25, "model_keeps_the_order": true, "magnon_bandwidth_meV": 0.71, "fastest_magnon_speed_km_per_s": 0.11, "slowest_magnon_speed_km_per_s": 0.09, "mean_spins_with_what_they_induce_μB": {"Gd": 7.0}, "chief_couplings": [{"pair": "Gd–Gd", "distance_Å": 3.6, "neighbours": 4, "spins": "opposed", "J_meV": -1.13}, {"pair": "Gd–Gd", "distance_Å": 3.91, "neighbours": 4, "spins": "parallel", "J_meV": -0.48}, {"pair": "Gd–Gd", "distance_Å": 5.53, "neighbours": 4, "spins": "parallel", "J_meV": -0.01}, {"pair": "Gd–Gd", "distance_Å": 6.6, "neighbours": 8, "spins": "opposed", "J_meV": 0.01}, {"pair": "Gd–Gd", "distance_Å": 7.0, "neighbours": 4, "spins": "opposed", "J_meV": 0.0}]}, "structure": {"origin_choice": 2, "cell": {"a": 3.909, "c": 8.742}, "sites": [["Gd", "2c", 0.25, 0.25, 0.3677], ["Cu", "2a", 0.75, 0.25, 0], ["O", "2b", 0.75, 0.25, 0.5], ["Se", "2c", 0.25, 0.25, 0.8215]], "relaxed_in": "r²SCAN", "starting_structure": "a calculated one from the Materials Project"}, "ground_state": {"method": "r²SCAN", "program": "dft", "energy_above_hull_meV_per_atom": 0, "magnetic_order": "antiferromagnetic"}, "notes_on_the_results": {"notes": ["They are fitted to E = −Σ J e·e over pairs of unit vectors, so a positive J favours parallel spins. There are 5 couplings, out to 7.0 Å, which take in those of longer bonds. The fit misses the energies by 0.01 meV per spin, where those energies span 4.5 meV per spin.", "All of one atom's couplings add up to: Gd +2.51 meV. In such a sum each counts as positive where it favours this order. In the model, parallel spins lie 4.5 meV per spin above this order, with the structure held.", "In the model this order is stable against every small turn, so no spiral, canting or other order lies lower.", "Couplings that oppose this order cancel 45% of those that favour it. The Monte Carlo's figure is sensitive to errors in that share."]}, "run_times": {"this_property": ["r²SCAN single point, 14 runs (spin-polarised): from 12 s (8 atoms, 64 k-points) to 72 s (32 atoms, 16 k-points) on 4 vCPUs (AMD EPYC), summing to 7.7 min.", "UppASD, classical Heisenberg Monte Carlo temperature scan with the model's ground state and spin waves (2 spins and 24 couplings per cell, supercells of some thousands of spins): 18 s on 16 vCPUs (Intel Xeon).", "Together these used 35 vCPU-minutes."]}}